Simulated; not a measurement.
{"formula": "BaInIrO6", "space_group": "P312", "property": "plasma frequency and Fermi velocity", "method": {"name": "r²SCAN", "program": "The DFT code and BoltzTraP2 26.3.1", "known_error": "In our tests on 28 metals, its plasma frequencies missed the measured ones by 13% in the median and were mostly too high, most of all in the magnets Fe and FeSn, at 1.7 and 2.6 times the measured."}, "notes": ["BoltzTraP2 interpolated the bands from 583 irreducible k-points. The sums over the Fermi surface are at 300 K, without spin–orbit coupling, averaged over magnetic domains. The plasma frequency is Drude's, unscreened. All electrons are taken to have one mean free path λ, which isn't calculated. Correlations that make electrons heavier are left out.", "These are the figures of the magnetic order that is given, and can change much with that order.", "The remaining notes are on the crystal's structure and ground state.", "Without a U, r²SCAN can turn an insulating oxide or halide with moments into a metal.", "The magnetic orders were compared without spin–orbit coupling, which is strong on Ir, and can change which is lowest.", "r²SCAN can give a metal moments that are too large, or that the real one lacks, and can choose the wrong order."], "caution": "The crystal's structure or ground state is in some doubt; see the notes after the results.", "values": {"plasma_frequency_eV": 0.78, "rms_fermi_velocity_1e5_m_per_s": 0.81, "resistivity_times_mean_free_path_1e-16_ohm_m2": 71.6, "lowest_plasma_frequency_eV": 0.64, "highest_plasma_frequency_eV": 0.85, "resistivity_times_mean_free_path_along_best_axis_1e-16_ohm_m2": 64.8, "resistivity_times_mean_free_path_along_worst_axis_1e-16_ohm_m2": 90.7}, "structure": {"cell": {"a": 5.464, "c": 5.582}, "sites": [["Ba", "1a", 0, 0, 0], ["In", "1d", "1/3", "2/3", 0.5], ["Ir", "1f", "2/3", "1/3", 0.5], ["O", "6l", 0.4004, 0.0349, 0.6965]], "relaxed_in": "r²SCAN", "starting_structure": "a calculated one from the Alexandria database"}, "ground_state": {"method": "r²SCAN", "program": "dft", "energy_above_hull_meV_per_atom": 123, "magnetic_order": "antiferromagnetic"}, "notes_on_the_results": {"notes": ["The plasma frequency is 0.85 eV in the ab plane and 0.64 along c, with a root mean square of 0.78. On their own k-mesh, these sums have 0.58 states per eV and atom at the Fermi level.", "The resistivity times λ is 64.8 × 10⁻¹⁶ Ω m² in the ab plane and 90.7 along c, with a harmonic mean of 71.6.", "The remaining notes are on the crystal's structure and ground state.", "In its magnetic order, a distortion strains the crystal by up to 0.5% and shifts atoms by up to 0.03 Å, which is averaged out in the structure that is given.", "Spin–orbit coupling takes the ground state's density of states at the Fermi level from 0.62 to 0.40 per eV per atom. So large a change may come from a sharp peak, and is then unreliable."]}, "run_times": {"this_property": ["r²SCAN single point with band energies, 5 runs (18 atoms, 384 k-points, spin-polarised): from 56 s (bands at 84 k-points) to 2.9 min (bands at 583 k-points) on 16 vCPUs (AMD EPYC), summing to 10 min.", "BoltzTraP2, band interpolation and Boltzmann transport, 3 runs (18 atoms, 8 bands): from 3 s (84 irreducible k-points) to 4 s (583 irreducible k-points) on 4 vCPUs (AMD EPYC), summing to 10 s.", "Together these used 2.7 vCPU-hours."]}}